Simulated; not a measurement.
{"formula": "K3Sb", "space_group": "Fm-3m", "property": "point defect", "of": {"defect": "Sm on K's site", "site_is_one_of": [["K", "4a", 0, 0, 0], ["K", "8c", 0.25, 0.25, 0.25]]}, "method": {"name": "HSE06 supercell at one k-point, with the atoms held where r²SCAN+rVV10 left them after a search in PBEsol, and corrected for its size, with the 4f electrons of Sm held in the core, as many as Sm³⁺ has", "program": "VASP 6.6.1, with our DFT code for the band gap and the permittivities, and pydefect 0.10.1 for the correction", "known_error": "This sort of defect wasn't checked systematically, but donors' levels deeper than 0.1 eV were 0.3 eV from measured ones on average, and anion vacancies' 0.5 eV; any level at which the 4f shell of Sm gains or loses an electron is missing, and so is any charge that needs one."}, "notes": ["Charges from +2 to 0 were calculated, in a supercell of 48 atoms whose images lie 11.9 Å apart. There, at one mean-value k-point, away from Γ, VASP relaxed twelve defect structures with PBEsol, and then, with r²SCAN+rVV10, the best at each charge that the defect held. A relaxation stops, often at its first step in the second functional, once it is predicted to gain under 4 meV more in the first or 8 meV in the second, and that gain is counted. One that runs out of steps may have up to 50 meV left. The size correction (after Kumagai and Oba) uses a static permittivity of 14.3.", "Only the nearest neighbours are listed, so longer bonds may be left out.", "A shallow level's depth isn't the hybrid's own, since the model takes its mass and permittivity from the study in r²SCAN.", "The remaining notes are on the crystal's structure and ground state.", "The gap in r²SCAN+rVV10 is typically 20 to 30% too narrow, by our tests.", "With spin–orbit coupling a gap in r²SCAN+rVV10 is usually too narrow, so it needn't be nearer the real one than the gap without."], "caution": "Some of these results are doubtful; see the notes after them.", "structure": {"cell": {"a": 8.382}, "sites": [["K", "4a", 0, 0, 0], ["K", "8c", 0.25, 0.25, 0.25], ["Sb", "4b", 0.5, 0.5, 0.5]], "relaxed_in": "r²SCAN+rVV10", "starting_structure": "a measured one from the Crystallography Open Database"}, "values": {"host_band_gap_eV": 1.47, "stable_charges": [2, 1, 0], "further_charges_may_be_stable": true, "transition_levels": [{"charges": "+2/+1", "above_valence_band_eV": 1.42, "below_conduction_band_eV": 0.05, "kind": "shallow donor"}, {"charges": "+1/0", "above_valence_band_eV": 1.46, "below_conduction_band_eV": 0.01, "kind": "shallow donor"}]}, "ground_state": {"method": "r²SCAN+rVV10", "program": "our DFT code", "energy_above_hull_meV_per_atom": 0, "magnetic_order": "none"}, "notes_on_the_results": {"notes": ["VASP then ran HSE06 on two of the defect's structures and on the perfect cell, with the atoms held. Those are the states that were stable in r²SCAN or might become so, and the hybrid hasn't tested any other charge. The valence-band top is the perfect cell's highest level, moved by r²SCAN's step from its k-point to the true top, and the gap of 1.5 eV is HSE06's by our DFT code. These values leave out spin–orbit coupling, which narrows the ground state's gap by 0.13 eV.", "As the Fermi level rises through the gap, the defect's charge goes from +2 to +1, then 0. (+2/+1) is shallow: no deeper state of its electron was found, and a hydrogen-like model with a calculated band mass of 0.18 free-electron masses binds it by roughly 0.047 eV. (+1/0) is shallow: no deeper state of its electron was found, and a hydrogen-like model with a calculated band mass of 0.18 free-electron masses binds it by roughly 0.012 eV. No negative state was found to be stable in the gap.", "Counting from the valence-band top, the study from r²SCAN+rVV10's energies, in the same gap, has (+2/+1) shallow, about 0.047 eV from the conduction-band bottom by a hydrogen-like model; (+1/0) shallow, about 0.012 eV from the conduction-band bottom by a hydrogen-like model.", "At a charge of +2, it has 4 Sb at 3.16 Å and 10 K at 3.68 to 4.30 Å, where K had 10 K at 3.63 to 4.19 Å and 4 Sb at 3.63 Å.", "In HSE06 some of the charge is in a band at a charge of +1, so that state is left out.", "It didn't settle on every site, so a lower one may have been missed. The 4f electrons of Sm are held in the core, so any band edge, level or trapping that they would bring is left out. No run was made at a negative charge, since the search stops where PBEsol shows no level of the defect's own for more electrons, so such a state isn't ruled out.", "These further numbers aren't settled. A state at a charge of +1 isn't counted, since some of the charge is in a band. If it is counted, then by HSE06's own states, at +2 and +1, (+2/+1) lies 0.20 eV inside the conduction band. The energy of so spread an electron depends on the cell. At its one k-point, the perfect crystal's lowest empty level lies 0.83 eV above the conduction-band bottom, and the electron gains up to 0.07 eV by exchange with itself.", "Another form of this crystal is 1 meV per atom lower, so this one may be unstable to a distortion that this supercell can't hold."]}, "run_times": {"this_property": ["Our DFT code, r²SCAN single point, 2 runs (4 atoms): 6 s (4×4×4 k-mesh) and 6 s (7×7×7 k-mesh) on 4 vCPUs (AMD EPYC).", "Our DFT code, r²SCAN single point with band energies, 2 runs (4 atoms, 4×4×4 k-mesh): 5 s (bands at 2 k-points) and 7 s (bands at 32 k-points) on 4 vCPUs (AMD EPYC).", "Our DFT code, HSE06 single point (4 atoms, 5×5×5 k-mesh): 11 s on 16 vCPUs (AMD EPYC).", "Our DFT code, r²SCAN single point with band energies (4 atoms, 5×5×5 k-mesh, bands at 4 k-points): 5 s on 4 vCPUs (AMD EPYC).", "Our DFT code, r²SCAN DFPT Γ-point phonons, permittivity and Born charges with their ground state (4 atoms, 6×6×6 k-mesh, further k-points of its own for the field's response): 28 s on 4 vCPUs (AMD EPYC).", "pydefect, finite-size charge corrections, 10 runs: 2 s each on 4 vCPUs (Intel Xeon), summing to 20 s.", "Its runs, timed or not, include those on the perfect crystal, and the semilocal search for the defect's structures."]}}